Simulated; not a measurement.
{"formula": "La2Au4Ga3Sb", "space_group": "P-4m2", "property": "plasma frequency and Fermi velocity", "method": {"name": "r²SCAN", "program": "The DFT code and BoltzTraP2 26.3.1", "known_error": "In our tests on 28 metals, its plasma frequencies missed the measured ones by 13% in the median and were mostly too high, most of all in the magnets Fe and FeSn, at 1.7 and 2.6 times the measured."}, "notes": ["BoltzTraP2 interpolated the bands from 594 irreducible k-points. The sums over the Fermi surface are at 300 K, without spin–orbit coupling. The plasma frequency is Drude's, unscreened. All electrons are taken to have one mean free path λ, which isn't calculated. Correlations that make electrons heavier are left out."], "structure": {"cell": {"a": 4.48, "c": 10.921}, "sites": [["La", "2g", 0, 0.5, 0.2367], ["Au", "1a", 0, 0, 0], ["Au", "1b", 0.5, 0.5, 0], ["Au", "2g", 0, 0.5, 0.6481], ["Ga", "1c", 0.5, 0.5, 0.5], ["Ga", "2g", 0, 0.5, 0.8771], ["Sb", "1d", 0, 0, 0.5]], "relaxed_in": "r²SCAN", "starting_structure": "a calculated one from the Alexandria database"}, "values": {"plasma_frequency_eV": 4.32, "rms_fermi_velocity_1e5_m_per_s": 6.1, "resistivity_times_mean_free_path_1e-16_ohm_m2": 17.4, "lowest_plasma_frequency_eV": 3.2, "highest_plasma_frequency_eV": 4.78, "resistivity_times_mean_free_path_along_best_axis_1e-16_ohm_m2": 14.4, "resistivity_times_mean_free_path_along_worst_axis_1e-16_ohm_m2": 29.8}, "ground_state": {"method": "r²SCAN", "program": "dft", "energy_above_hull_meV_per_atom": 59, "magnetic_order": "none"}, "notes_on_the_results": {"notes": ["The plasma frequency is 4.78 eV in the ab plane and 3.20 along c, with a root mean square of 4.32. On their own k-mesh, these sums have 0.42 states per eV and atom at the Fermi level.", "The resistivity times λ is 14.4 × 10⁻¹⁶ Ω m² in the ab plane and 29.8 along c, with a harmonic mean of 17.4."]}, "run_times": {"this_property": ["r²SCAN single point with band energies (10 atoms, 196 k-points, bands at 50 k-points): 33 s on 4 vCPUs (AMD EPYC).", "r²SCAN single point with band energies, 6 runs (10 atoms, 196 k-points): from 12 s (bands at 105 k-points) to 41 s (bands at 320 k-points) on 16 vCPUs (AMD EPYC), summing to 3.1 min.", "BoltzTraP2, band interpolation and Boltzmann transport, 4 runs (10 atoms, 5 bands): from 5 s (50 irreducible k-points) to 12 s (594 irreducible k-points) on 4 vCPUs (AMD EPYC), summing to 29 s.", "Together these used 53 vCPU-minutes."]}}